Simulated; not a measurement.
{"film": "amorphous In–Ga–Zn oxide (In:Ga:Zn = 2:1:3)", "defect": "a doubly ionised oxygen vacancy", "series": "Oxygen vacancies in whole cells of amorphous In–Ga–Zn oxides, from film to film", "method": "Plane-wave PAW DFT in our DFT code, at the one k-point (¼, ¼, ¼) and at the film's own fixed lattice. r²SCAN found the structures, with the middle of a smooth cutoff at 330 eV in the searches and then at 540 eV. HSE06, DD-PBE0 and HISS are single points at those structures, at 510 eV. DD-PBE0 has 1/ε∞ = 0.26 of exact exchange, by the film's calculated ε∞, and HISS is a double range-separated hybrid. An even number of electrons was relaxed without spin, and then tested for a lower magnetic state in r²SCAN, but not in the hybrids. \"HSE06, relaxed\" has each structure converged again in HSE06. The search alone was at the k-point (½, ½, ½). A site is named by the metals about its O in the perfect film. A vacancy's site is the O's place that is left over when all O are matched to those by the least movement. The vacancy was relaxed at every O, and again with each near O halfway into it. Further starts came from a learned potential, which relaxed nine hard shakes at every O, and annealed the 16 lowest sites for 16 ps at up to 900 K. The neutral vacancy was relaxed at every O and about the lowest ionised forms, with metals drawn together, but had no anneal of its own, which may raise the level. A neutral form counts only if it keeps its electrons, though one that gives them to the conduction band may lie lower. A minimum or a hop wasn't kept if its atoms that move over 0.5 Å (16 or more, for a neutral form) form a chain across the cell, and so join their own images. A glass can relax for good when it's disturbed. So at low or limiting minima the defect was undone and the film relaxed, and any gain of over 0.05 eV was added back there, and at each minimum that is nearer to that film than to the first. That test can miss a gain, so a low site may still owe some of its depth to one. It can also find a gain that a form hadn't taken, which puts that form too high. A vacancy's O was put back in its own place and in other holes, 24 of them for the lowest sites. A minimum's chain across the cell was counted from the first film. But once the search had ended, up to two refused minima of charge +2 were tested further, if they lay over 0.05 eV under the lowest and had no chain as counted from a film that had relaxed for good. Each was kept if it stayed that low after more tests for a gain, and also after allowing for its change against plain vacancies in a cell four times as large. A gain that those tests found was also added back at any kept minimum that is nearer to its film than to every earlier one. The table's energies are r²SCAN single points at 540 eV on the search's structures. An O's lowest minimum may also be one that the search for hops came upon, and the low sites were searched hardest. The cell's lowest were relaxed again at 540 eV. A linear fit of ours, of the hybrids' energies to interatomic distances, then picked any further minima of charge +2 that a hybrid might put under the lowest, and up to three of those were converged too. One was passed over if it lay in another relaxed film, or if its own or a neighbour's undoing showed a gain in r²SCAN, or by that fit one of over half its depth in a hybrid. No value is the fit's. A formation energy has the Fermi level at the same method's conduction edge, with the atoms at rest, counts O from ½O₂ and H from ½H₂, and has Kumagai and Oba's correction for a charge's images, as the mean over the cell's converged structures at that charge. The level is the Fermi level at which the lowest forms that were found at the two charges tie, wherever they lie in the cell. It's counted from that edge, so one in the gap is negative. Lengths, charges and harmonic wavenumbers are r²SCAN's. In, Ga and Zn count as bonded to O within 2.65, 2.35 and 2.5 Å, and to H within 2.45, 2.2 and 2.25. A bond to O is broken or made if it passes that by 0.15 Å on both sides.", "film's_making": "The film is modelled by 7 cubic, periodic and stoichiometric cells of 162 atoms, with no surface and no hydrogen of their own. A learned potential cooled each from a melt, at 10 K/ps from 1,900 to 700 K, at no pressure. 3 more of this film's cells were dropped for beginning to crystallise. r²SCAN relaxed the cells to zero pressure, though a cube keeps a shear stress of about 1 GPa, and aged them: it put a vacancy (neutral, and +2) or a proton at each O, or a hydride beside each metal atom, relaxed, undid that and relaxed again, and kept any form that was over 0.04 eV lower with no O–O or metal–metal bond. A wider search can still find lower ones. A sputtered or ALD film isn't made so, and its structure may differ.", "known_errors": "In six cells of different compositions, r²SCAN's search for the ionised vacancy went on with more starts at every O, about 65% more hops and a longer anneal at 1,000 K, which lowered the lowest site in two, by 0.05 and 0.15 eV (2 and 10% of the long-range barrier). None of those cells was of lowered density. A minimum that is nearer to several relaxed films than to the first takes the greatest of their gains, which may be too much. At the search's own sites every method takes r²SCAN's gain, which the lowest has in about a third of the cells. Some of a site's depth in a hybrid may be a gain of the film's that r²SCAN lacks. The remaining tests were of defects at single sites in such films. Forms in five compositions were relaxed again in cells eight times as large, in r²SCAN at the lower cutoff and with no new search. Some bare vacancies then gave their electrons to the band, and fell by 0.4 to 1.5 eV (30% of r²SCAN's gap or more), so the small cell can hold forms that a film wouldn't. They were all three neutral ones whose filled level lay within 0.3 eV of the conduction edge, three of 13 from there to 0.7, and seven of nine at +1 within 0.6, but none of 13 deeper forms. With electrons kept at the defect, 39 levels moved by 0.05 eV (root mean square; 4% of that gap), and 81 formation energies by 0.06, but 20 others, in which more than five atoms move over 0.5 Å, by 0.18 (15%). At the same structures, 16 r²SCAN levels differed in VASP by 0.04 eV, and 40 formation energies by 0.07 (root mean squares; 3 and 5% of the gap). From each method's conduction edge, 29 levels lay on average 0.57 eV higher in r²SCAN than in the RPA with G₀W₀'s edge, and 0.40 higher in HSE06 (19 and 14% of G₀W₀'s gap). DD-PBE0's and HISS's differed from the RPA's by 2 and 5% of it (root mean squares), though their gaps are 17% wider.", "lab_check": "We found no measured thermodynamic level or formation energy of this defect in an amorphous film, so those and their trends with composition are unchecked. In crystalline ZnO, each method makes the vacancy deep, with no stable +1 charge, as is observed. Its filled level's depth there was 32% (1.0 eV) less than its absorption peak's energy in HSE06, which misses our bar of 0.8 eV, and 9 to 11% less in DD-PBE0 and HISS. With no bar set, 53 neutral vacancies' filled levels in amorphous InGaZnO₄ were compared with the mean optical depths of states in two sorts of transistor, which were put down to vacancies only by comparison with DFT. On average HSE06's were 17 and 31% too shallow, DD-PBE0's 36 and 13% too deep, and HISS's within 15%. HSE06's gap of amorphous InGaZnO₄ is 21% under measured ones, and DD-PBE0's and HISS's are 8 to 9% over.", "cell": {"name": "cell 5", "atoms": "In24 Ga12 Zn36 O90", "side_Å": 12.71, "film's_density_g/cm³": 6.06, "defects_per_cm³": "5e+20"}, "table_in_r²SCAN": {"columns": "the O that was taken out and its metals; after a plain relaxation, the O whose place is vacant, the furthest move of an atom in Å and the energy; and the energy of the lowest minimum that was found with the first O's place vacant. Energies are in eV, over the table's lowest.", "rows": ["72 In2GaZn 74 2.0 0.58 1.64", "73 In3Zn 73 0.5 2.55 2.49", "74 In2Ga 74 1.0 0.47 0.13", "75 InZn3 128 1.5 1.54 1.27", "76 In2GaZn 76 1.0 2.33 2.24", "77 Zn4 74 1.9 0.83 1.50", "78 GaZn3 78 0.9 1.28 1.05", "79 GaZn3 141 2.4 0.79 1.80", "80 Ga2Zn 104 1.5 1.47 1.37", "81 InZn3 154 1.6 1.09 3.23", "82 In2Zn2 82 0.8 1.92 1.86", "83 In3Zn 83 1.3 1.10 0.90", "84 Ga2Zn 84 1.7 0.03 0.00", "85 In2Zn2 85 0.9 2.21 1.84", "86 InGaZn 86 0.9 1.72 1.72", "87 GaZn2 87 0.6 2.85 2.68", "88 InZn2 88 1.1 1.88 1.88", "89 In2Zn2 89 0.8 1.00 0.96", "90 InGaZn 74 1.9 0.13 none", "91 In2Ga 91 1.1 2.17 1.69", "92 InGaZn 92 0.7 2.46 2.10", "93 In2Ga 93 0.4 2.80 2.80", "94 InGaZn 94 0.7 2.18 2.18", "95 In2GaZn 95 1.3 1.95 1.95", "96 InZn3 96 1.2 1.32 0.63", "97 InGaZn2 97 0.7 1.66 1.66", "98 In2Ga 98 0.6 1.44 1.44", "99 InZn3 99 0.6 1.87 1.81", "100 GaZn3 100 1.4 2.20 2.20", "101 In2GaZn2 101 0.8 1.56 1.06", "102 In2GaZn 102 1.1 2.01 2.01", "103 Zn3 103 1.3 1.52 1.41", "104 In2GaZn 80 1.5 1.40 1.47", "105 In3Zn 74 2.5 0.13 0.64", "106 In2GaZn 106 1.1 2.12 2.12", "107 InGaZn2 107 1.0 1.55 1.24", "108 InGaZn 108 1.7 1.76 1.76", "109 In2GaZn 109 0.6 2.44 2.40", "110 In2Zn2 110 0.6 1.71 1.60", "111 InZn3 111 1.2 1.89 1.89", "112 InZn3 112 1.2 1.19 1.19", "113 GaZn3 113 1.2 1.13 0.94", "114 In2Zn2 114 0.7 1.78 1.78", "115 In2GaZn 115 0.7 1.68 1.68", "116 InGaZn 124 1.5 1.38 1.73", "117 In2Zn2 117 0.9 0.98 0.86", "118 GaZn3 101 2.4 1.70 none", "119 Zn4 119 1.9 0.80 0.60", "120 In2Zn 120 1.0 2.17 2.17", "121 GaZn3 91 2.4 1.69 3.12", "122 In2Zn2 122 0.7 1.29 1.11", "123 In3Zn 123 1.0 1.57 1.44", "124 InGaZn 124 1.3 1.38 1.33", "125 InZn2 125 0.9 2.07 0.72", "126 InZn3 126 0.9 2.13 2.13", "127 In3Zn 127 0.8 1.54 1.32", "128 In2Zn2 128 0.7 1.42 1.00", "129 In3 129 0.5 1.89 1.40", "130 InGa2 130 0.6 1.39 0.81", "131 InGaZn 131 1.2 2.43 2.43", "132 In3Zn 132 0.5 2.74 2.67", "133 InZn2 133 0.8 1.61 1.61", "134 GaZn3 134 0.8 2.46 2.46", "135 In3 135 0.6 1.49 1.34", "136 In2Zn 136 1.4 0.79 0.65", "137 In3Zn 137 0.5 2.20 2.18", "138 In2Zn2 138 1.0 1.56 1.16", "139 GaZn3 139 0.8 2.76 1.87", "140 In2Zn 140 0.6 1.12 0.71", "141 InGaZn2 141 0.9 0.79 0.67", "142 In2Zn2 142 1.1 2.13 1.89", "143 InGaZn 143 1.2 1.80 1.76", "144 InGaZn 144 1.5 1.79 1.48", "145 In3Ga 145 0.4 2.11 2.07", "146 In3Ga 146 1.1 1.00 1.00", "147 InGaZn2 130 1.8 0.81 0.42", "148 InZn3 148 1.0 1.44 1.44", "149 InZn3 149 1.4 1.16 1.16", "150 In2Zn2 150 1.0 1.38 1.29", "151 Zn4 158 1.7 0.82 1.06", "152 GaZn3 152 1.1 3.02 2.84", "153 InGaZn 153 0.6 1.75 1.74", "154 In3Zn 154 0.6 1.11 0.98", "155 InGa2 155 0.6 2.85 2.85", "156 In2Zn2 156 0.8 1.24 1.24", "157 InGaZn2 157 0.9 2.07 2.07", "158 Ga2Zn 141 2.0 0.79 0.56", "159 In3 159 0.8 1.61 1.08", "160 In4 160 1.1 1.27 1.08", "161 InZn3 161 0.5 1.15 1.10"], "after_a_plain_relaxation": {"mean_eV": 1.6, "standard_deviation_eV": 0.63, "mean_by_metals_eV": {"Ga2Zn": "0.76 at 3 sites", "Zn4": "0.82 at 3 sites", "In2Zn": "1.36 at 3 sites", "InGaZn2": "1.38 at 5 sites", "InZn3": "1.48 at 10 sites", "In2Zn2": "1.55 at 12 sites", "In3Zn": "1.62 at 8 sites", "In3": "1.66 at 3 sites", "InGaZn": "1.71 at 11 sites", "In2Ga": "1.72 at 4 sites", "In2GaZn": "1.81 at 8 sites", "InZn2": "1.85 at 3 sites", "GaZn3": "1.89 at 9 sites"}}}, "cell's_gap_eV": {"r²SCAN": 1.19, "HSE06": 2.26, "DD-PBE0": 3.05, "HISS": 3.2, "HSE06, relaxed": 2.31}, "lowest_at_charge_+2": [{"site": "O 84 (Ga2Zn)", "its_metals_in_the_perfect_film_(and_how_many_O_each_has)": "Ga at 1.82 Å (4 O), Ga at 1.85 Å (4 O), Zn at 2.00 Å (5 O)", "film's_change": {"furthest_move": "O by 1.68 Å", "move_over_0.5_Å": "5 O, 2 Zn and 2 Ga", "bonds_broken": "1 Ga–O and 3 Zn–O", "bonds_made": "2 Ga–O and 3 Zn–O"}, "atoms_within_3.5_Å_xyz": "O -1.42 0.78 -0.30; Ga 0.02 1.16 -1.42; O 1.30 -0.15 -1.61; Zn -1.19 0.88 1.51; Ga 2.64 -0.34 -0.39; O 2.15 -1.74 0.69; O 0.75 2.71 -0.68; O 0.06 2.32 2.16; O 2.94 1.25 0.44; O -2.68 -1.21 1.44; O -0.94 0.99 -2.98; Zn 1.70 2.58 1.12; Zn 1.83 -1.30 2.60; Zn -3.27 0.82 -0.74", "formation_energy_eV": {"r²SCAN": 1.54, "HSE06": 1.74, "DD-PBE0": 2.45, "HISS": 2.66, "HSE06, relaxed": 1.79}}, {"site": "O 84 (Ga2Zn)", "its_metals_in_the_perfect_film_(and_how_many_O_each_has)": "Ga at 1.82 Å (4 O), Ga at 1.85 Å (4 O), Zn at 2.00 Å (5 O)", "film's_change": {"furthest_move": "O by 1.70 Å", "move_over_0.5_Å": "5 O, 1 Zn and 2 Ga", "bonds_broken": "1 Ga–O and 2 Zn–O", "bonds_made": "2 Ga–O and 2 Zn–O"}, "atoms_within_3.5_Å_xyz": "O -1.41 0.82 -0.30; Ga 0.03 1.18 -1.43; Zn -1.17 0.90 1.51; O 1.32 -0.12 -1.65; Ga 2.63 -0.33 -0.41; O 2.11 -1.71 0.67; O 0.77 2.73 -0.70; O 0.08 2.34 2.16; O 2.95 1.27 0.41; O -2.69 -1.21 1.43; Zn 1.70 2.59 1.10; O -0.93 1.01 -2.99; Zn 1.80 -1.28 2.58; Zn -3.25 0.75 -0.75; Ga -2.48 -2.46 0.13", "formation_energy_eV": {"r²SCAN": 1.57, "HSE06": 1.73, "DD-PBE0": 2.43, "HISS": 2.59, "HSE06, relaxed": 1.79}}], "lowest_at_charge_0,_from_210_starts": [{"site": "O 130 (InGa2)", "trapped_electrons": {"of_the_highest_filled_level": "Ga with 3 O has 16% (and gains 0.57 e), In with 3 O has 14% (and gains 0.59 e)", "closest_of_those_metals": "Ga–In at 2.57 Å, against 3.48 in the perfect film"}, "film's_change": {"furthest_move": "O by 0.96 Å", "move_over_0.5_Å": "3 O, 1 Zn and 1 In", "bonds_broken": "1 In–O and 2 Zn–O", "bonds_made": "3 Zn–O"}, "atoms_within_3.5_Å_xyz": "In -0.45 0.70 -1.45; Ga -0.43 1.21 1.07; O -0.09 -0.22 2.17; O 1.21 -0.64 -1.79; Ga 0.10 -1.88 1.37; Ga 2.40 -0.67 -0.35; O -0.97 -2.42 -0.06; O 2.53 1.15 0.04; O 1.89 -1.99 0.87; O -2.24 -0.25 -2.11; O -2.17 1.63 1.60; O 0.57 2.65 1.76", "formation_energy_eV": {"r²SCAN": 2.55, "HSE06": 2.33, "DD-PBE0": 2.35, "HISS": 2.64, "HSE06, relaxed": 2.34}}, {"site": "O 130 (InGa2)", "trapped_electrons": {"of_the_highest_filled_level": "Ga with 3 O has 16% (and gains 0.59 e), In with 3 O has 14% (and gains 0.59 e)", "closest_of_those_metals": "Ga–In at 2.55 Å, against 3.48 in the perfect film"}, "film's_change": {"furthest_move": "O by 0.96 Å", "move_over_0.5_Å": "2 O and 1 In", "bonds_broken": "1 In–O and 1 Zn–O", "bonds_made": "2 Zn–O"}, "atoms_within_3.5_Å_xyz": "Ga -0.49 1.22 1.01; In -0.47 0.73 -1.49; O -0.01 -0.17 2.14; O 1.26 -0.55 -1.77; Ga 0.11 -1.86 1.37; Ga 2.41 -0.64 -0.31; O -0.96 -2.39 -0.06; O 2.54 1.15 0.30; O 1.90 -1.98 0.88; O -2.24 -0.20 -2.17; O 0.57 2.63 1.65; O -2.20 1.63 1.59", "formation_energy_eV": {"r²SCAN": 2.55, "HSE06": 2.33, "DD-PBE0": 2.35, "HISS": 2.66, "HSE06, relaxed": 2.34}}], "level_(+2/0)_from_the_conduction_edge_eV": {"r²SCAN": 0.5, "HSE06": 0.3, "DD-PBE0": -0.04, "HISS": 0.02, "HSE06, relaxed": 0.27}, "methods_agree_on_its_sign": false, "notes": ["The defect was undone at 36 minima of charge +2, and the film gained under 0.05 eV at each."], "run_times": ["rough r²SCAN relaxations of a search, in our DFT code, 112 runs (161 atoms): 65 to 1,715 s each on 4 vCPUs (AMD EPYC, Intel Xeon).", "relaxations with a learned potential, and not DFT, 2 runs (161 atoms): 58 to 62 s each on one shared H100.", "anneals by molecular dynamics, and relaxations with a learned potential, and not DFT, 2 runs (161 atoms): 271 to 284 s each on one shared H100.", "r²SCAN single points at the search's sites, with the search for lower states, in our DFT code, 6 runs (161 atoms): 88 to 115 s each on one H100.", "r²SCAN relaxation and single point, in our DFT code, 13 runs (161 to 162 atoms): 154 to 1,463 s each on 8 vCPUs (AMD EPYC, Intel Xeon).", "single points in HSE06, DD-PBE0, HISS, with the search for lower states, in our DFT code, 20 runs (161 atoms): 39 to 71 s each on one H100.", "HSE06 relaxation and single point, in our DFT code, 12 runs (161 atoms): 22 to 29 s each on one H100.", "single points in HSE06, DD-PBE0, HISS, with the search for lower states, in our DFT code (162 atoms): 1,589 s on 16 vCPUs (Intel Xeon).", "HSE06 relaxation and single point, in our DFT code (162 atoms): 527 s on 16 vCPUs (Intel Xeon).", "rough r²SCAN relaxations of a search, in our DFT code (162 atoms): 36 s on 8 vCPUs (AMD EPYC).", "single points in r²SCAN, HSE06, DD-PBE0, HISS, with the search for lower states, in our DFT code (162 atoms): 7,338 s on 32 vCPUs (Intel Xeon).", "single points in HSE06, with the search for lower states, in our DFT code (162 atoms): 39 s on one H100.", "the whole cell's rough r²SCAN force constants, by finite differences, in our DFT code, 16 runs (161 atoms): 126 to 179 s each on one H100.", "r²SCAN saddle search and single point, in our DFT code, 8 runs (161 atoms): 154 to 499 s each on 8 vCPUs (AMD EPYC, Intel Xeon).", "HSE06 saddle search and single point, in our DFT code, 8 runs (161 atoms): 29 to 41 s each on one H100.", "the molecule O₂ in each method, in our DFT code (2 atoms): 46 s on one H200."]}